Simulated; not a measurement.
{"formula": "NaAg2AlF8", "space_group": "C2/m", "property": "relaxed structure and formation energy", "method": {"name": "r²SCAN", "program": "dft", "known_error": "On oxides and halides in our tests, it missed measured formation enthalpies by 0.07 eV per atom and volumes by 1% on average. Its competing phases and elements may have used any of our builds. Put on one zero, their energies agreed within 0.13 meV per atom in nine of ten, but about one magnetic run in fifty ended in another state."}, "notes": ["A learned potential took the relaxation's first steps, and DFT finished it. No distortion of lower symmetry was looked for, except any that an order of spins or orbitals brings, so the crystal may be unstable against one.", "The hull is built from a list of measured and predicted phases of these elements, in the same method. Most of those were relaxed by a learned potential and then loosely by DFT, which in a few left the potential's cell as it was.", "In our tests the cohesive energies of 22 transition metals missed by 0.4 eV per atom on average, and a compound carries its elements' errors in proportion.", "A label such as F1 counts that element's sites, in the structure's order.", "The formation energy is relative to bcc Na, fcc Ag, fcc Al and F₂ molecules.", "Our list of phases has no other structure of this formula, so none was compared.", "Its gap is called direct or indirect in the zone of the magnetic cell, which is twice as large as the crystal's primitive cell and folds its bands.", "r²SCAN can choose the wrong magnetic order, or give one to a crystal that really has none."], "caution": "Some of these results are doubtful; see the notes after them.", "structure": {"cell": {"a": 7.07, "b": 6.788, "c": 6.688, "beta": 95.34}, "sites": [["Na", "2a", 0, 0, 0], ["Ag", "4i", 0.4781, 0, 0.7384], ["Al", "2c", 0, 0, 0.5], ["F", "4i", 0.2587, 0, 0.5057], ["F", "4i", 0.3123, 0, 0.0334], ["F", "8j", 0.0114, 0.1813, 0.6991]], "relaxed_in": "r²SCAN", "before_relaxation": {"source": "a calculated one from the Alexandria database", "space_group": "C2/m", "cell": {"a": 7.216, "b": 6.904, "c": 6.825, "beta": 95.73}, "sites": [["Na", "2a", 0, 0, 0], ["Ag", "4i", 0.4778, 0, 0.7387], ["Al", "2c", 0, 0, 0.5], ["F", "4i", 0.2572, 0, 0.508], ["F", "4i", 0.3133, 0, 0.0316], ["F", "8j", 0.0102, 0.1798, 0.6981]]}}, "values": {"formation_energy_eV_per_atom": -2.42, "energy_above_hull_meV_per_atom": 51, "cohesive_energy_eV_per_atom": 3.87, "band_gap_eV": 1.15, "gap_is_direct": false, "least_direct_gap_eV": 1.19, "density_g_per_cm3": 4.34, "volume_Å3_per_atom": 13.31, "magnetic_order": "antiferromagnetic", "kind_of_order_is_decided_in_this_method": true, "net_moment_μB_per_formula_unit": 0.0, "dimensions_of_bonding": 3, "is_polar": false, "nearest_neighbours_Å": {"Al–F": 1.81, "Ag–F": 2.03, "Na–F": 2.2}, "neighbours": {"Na": "6 F (2 at 2.20 and 4 at 2.37 Å)", "Ag": "6 F at 2.03 to 2.59 Å [AgF₆ octahedron, uneven bonds, angles 76 to 103°]", "Al": "6 F (4 at 1.81 and 2 at 1.83 Å) [AlF₆ octahedron, angles 86 to 94°]", "F1": "1 Al at 1.83 Å and 2 Ag at 2.09 and 2.59 Å", "F2": "2 Ag at 2.03 and 2.39 Å and 1 Na at 2.20 Å", "F3": "1 Al at 1.81 Å, 1 Ag at 2.19 Å and 1 Na at 2.37 Å"}, "shortest_distances_of_other_pairs_Å": {"Ag–Ag": 3.23, "Na–Al": 3.34, "Ag–Al": 3.6, "Na–Ag": 3.81}, "lowest_mixture_of_other_formulas": [{"formula": "AgF2", "space_group": "Pbca", "share_of_atoms": 0.5, "formation_energy_eV_per_atom": -1.328, "structure_is_from": "the Materials Project"}, {"formula": "Na5Al3F14", "space_group": "P4/mnc", "share_of_atoms": 0.367, "formation_energy_eV_per_atom": -3.521, "structure_is_from": "the Materials Project"}, {"formula": "AlF3", "space_group": "R-3c", "share_of_atoms": 0.133, "formation_energy_eV_per_atom": -3.87, "structure_is_from": "the Materials Project"}], "energy_above_that_mixture_meV_per_atom": 51}, "notes_on_the_results": {"notes": ["Through its 6 F, Na shares edges with 2 Al, and corners with 8 Ag. Through its 6 F, Ag shares edges with 2 Ag, and corners with 4 Na and 4 Al. Through its 6 F, Al shares edges with 2 Na, and corners with 8 Ag.", "Without a U, the gap in r²SCAN of a compound with moments on an open d shell can be several times too narrow."]}, "run_times": {"relaxation_and_ground_state": ["The learned potential PET-MAD, first guess at the structure, which DFT may not use (12 atoms): 11 s on 4 vCPUs (AMD EPYC).", "r²SCAN single point, 5 runs (12 atoms): from 5 s (128 k-points, light settings) to 11 s (128 k-points, spin-polarised, light settings) on 4 vCPUs (AMD EPYC), summing to 42 s.", "r²SCAN single point, 12 runs (spin-polarised): from 6 s (24 atoms, 64 k-points, light settings) to 20 s (24 atoms, 128 k-points) on 16 vCPUs, summing to 2.2 min.", "r²SCAN relaxation (12 atoms, 147 k-points, spin-polarised, 8 steps): 14 s on 16 vCPUs (Intel Xeon).", "r²SCAN single point with band energies, 2 runs (24 atoms, 128 k-points, spin-polarised): 16 s (bands at 76 k-points) and 22 s (bands at 137 k-points) on 16 vCPUs (AMD EPYC).", "Together these used 53 vCPU-minutes."]}}